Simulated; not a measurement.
{"formula": "LaPd5Sb2", "space_group": "Immm", "property": "Bader charges", "method": {"name": "r²SCAN, with Bader's analysis of the density", "program": "our DFT code", "known_error": "In our tests on over 100 crystals, our DFT code's and VASP's mean charges of an element differed by 0.01 e in the median, and by about 0.3 e at most, in perchlorates, where our DFT code's match a calculation with all the electrons."}, "notes": ["Sites are numbered by element in the order of the structure's list, and are given only where an element's atoms differ by 0.05 e or more.", "A Bader charge is not an oxidation state: in a salt it's usually smaller, and in an alloy it also counts how the atoms share the space.", "Our own script averages the atoms' charges, and gives any maximum of the density on a bond between two like atoms of a non-metal or metalloid to those atoms.", "Electrons between the atoms, as in an electride, count as an atom's unless the density has a maximum there.", "The values leave out spin–orbit coupling."], "structure": {"cell": {"a": 4.202, "b": 7.159, "c": 10.647}, "sites": [["La", "2a", 0, 0, 0], ["Pd", "2d", 0.5, 0, 0.5], ["Pd", "8l", 0, 0.1927, 0.369], ["Sb", "4j", 0.5, 0, 0.257]], "relaxed_in": "r²SCAN", "starting_structure": "a calculated one from the Alexandria database"}, "values": {"mean_charges_e": {"La": 1.67, "Pd": -0.43, "Sb": 0.24}, "charges_of_unlike_sites_e": {"Pd1": -0.32, "Pd2": -0.46}, "mean_basin_volumes_Å3": {"La": 22.7, "Pd": 19.1, "Sb": 21.0}}, "ground_state": {"method": "r²SCAN", "program": "our DFT code", "energy_above_hull_meV_per_atom": 90, "magnetic_order": "none"}, "run_times": {"this_property": ["Our DFT code, r²SCAN single point with Bader charges (8 atoms, 576 k-points): 34 s on 4 vCPUs (AMD EPYC)."]}}